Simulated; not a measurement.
{"material": "Cu₃Au(111) on WSi₂(001) (molybdenum disilicide structure)", "family": "metal films on silicides and a germanide", "design": {"metal": "Cu3Au(111)", "substrate": "WSi2(001)"}, "interface": "Cu₃Au(111) on WSi₂(001) (molybdenum disilicide structure)", "metal_structure": "L1₂", "model": "A clean film on a clean face, at 0 K. It is strained to a common cell with at least six of its atoms to a layer, and never to a smaller one or a multiple of that, even where the two lattices match, so it usually meets the face at many different sites. The work of adhesion is the work to part them, or twice the metal's surface energy if that is less. The contact angle follows from it by the Young–Dupré equation.", "method": "r²SCAN+rVV10 with PAW at 450 eV, in the DFT code. The learned potential PET-MAD searched for the face's reconstruction and the film's placing, and DFT relaxed the lowest that it found, with the ceramic's lower half held and the film's outer layers rigid. There is no dipole correction. Each material's crystal and surface energy, and an insulator's band edges, were calculated once beforehand, and aren't among this design's timed runs.", "check_against_measurements": {"summary": "No measurement of wetting was found for these crystals, so the values are unchecked. On insulating oxides and halides, the same method's changes were 0.73 J/m² off, against 0.84 for predicting none.", "properties": {}}, "warnings": ["The film is perfectly ordered, and none of its elements is let gather at a face. Its contact angle is only formal."], "work_of_adhesion_J_per_m2": 3.12, "work_to_part_J_per_m2": 3.12, "work_to_part_before_sides_relax_J_per_m2": 3.34, "work_to_part_by_PET_MAD_J_per_m2": 2.29, "given_back_as_sides_relax_J_per_m2": {"film": 0.19, "ceramic": 0.02}, "contact_angle_degrees": 23, "metal_surface_energy_J_per_m2": 1.63, "ceramic_surface_energy_mean_of_both_faces_J_per_m2": 2.97, "first_layer_above_highest_ceramic_atom_angstrom": 1.8, "first_layer_to_nearest_ceramic_atom": {"Au–Si": {"least_angstrom": 2.37, "mean_angstrom": 2.41, "film_atoms": 5, "film_atoms_near_the_least": 5, "near_means_within_angstrom": 0.35}, "Au–W": {"least_angstrom": 3.28, "mean_angstrom": 3.36, "film_atoms": 5, "film_atoms_near_the_least": 5, "near_means_within_angstrom": 0.35}, "Cu–Si": {"least_angstrom": 2.28, "mean_angstrom": 2.33, "film_atoms": 15, "film_atoms_near_the_least": 15, "near_means_within_angstrom": 0.35}, "Cu–W": {"least_angstrom": 3.11, "mean_angstrom": 3.29, "film_atoms": 15, "film_atoms_near_the_least": 15, "near_means_within_angstrom": 0.35}}, "in_the_top_angstrom_of_a_cell_of_the_bare_face": "1 Si", "area_angstrom2": 123.3, "film_principal_strains": [0.0352, -0.0039], "angle_as_laid_between_film_shortest_in_plane_bond_and_face_shortest_repeat_degrees": 14.0, "k_mesh": [3, 2, 1], "crystals": ["WSi₂ is indexed in I4/mmm, with a = 3.205 Å, c = 7.796 Å, as DFT relaxed it. It started from the Crystallography Open Database's entry 1532195, which PET-MAD relaxed first.", "Cu₃Au is indexed in Pm-3m, with a = 3.716 Å, as DFT relaxed it. It started from the Crystallography Open Database's entry 9013496, which PET-MAD relaxed first."], "structure_relaxed_by_PET_MAD": {"cell_angstrom": [[6.411, 6.411, 0.0], [-6.411, 12.822, 0.0], [0.0, 0.0, 29.614]], "elements": ["Si", "Si", "Si", "Si", "Si", "Si", "Si", "Si", "Si", "Si", "Si", "Si", "W", "W", "W", "W", "W", "W", "W", "W", "W", "W", "W", "W", "Si", "Si", "Si", "Si", "Si", "Si", "Si", "Si", "Si", "Si", "Si", "Si", "Si", "Si", "Si", "Si", "Si", "Si", "Si", "Si", "Si", "Si", "Si", "Si", "W", "W", "W", "W", "W", "W", "W", "W", "W", "W", "W", "W", "Si", "Si", "Si", "Si", "Si", "Si", "Si", "Si", "Si", "Si", "Si", "Si", "Si", "Si", "Si", "Si", "Si", "Si", "Si", "Si", "Si", "Si", "Si", "Si", "W", "W", "W", "W", "W", "W", "W", "W", "W", "W", "W", "W", "Si", "Si", "Si", "Si", "Si", "Si", "Si", "Si", "Si", "Si", "Si", "Si", "Cu", "Cu", "Cu", "Cu", "Cu", "Cu", "Cu", "Cu", "Cu", "Cu", "Cu", "Cu", "Cu", "Cu", "Cu", "Au", "Au", "Au", "Au", "Au", "Cu", "Cu", "Cu", "Cu", "Cu", "Cu", "Cu", "Cu", "Cu", "Cu", "Cu", "Cu", "Cu", "Cu", "Cu", "Au", "Au", "Au", "Au", "Au", "Cu", "Cu", "Cu", "Cu", "Cu", "Cu", "Cu", "Cu", "Cu", "Cu", "Cu", "Cu", "Cu", "Cu", "Cu", "Au", "Au", "Au", "Au", "Au", "Cu", "Cu", "Cu", "Cu", "Cu", "Cu", "Cu", "Cu", "Cu", "Cu", "Cu", "Cu", "Cu", "Cu", "Cu", "Au", "Au", "Au", "Au", "Au"], "positions_angstrom": [[-1.603, 8.013, 5.5], [-1.603, 11.219, 5.5], [-1.603, 14.424, 5.5], [1.602, 1.603, 5.5], [1.602, 4.808, 5.5], [1.602, 8.013, 5.5], [1.602, 11.219, 5.5], [1.602, 14.424, 5.5], [-4.808, 11.219, 5.5], [4.808, 4.808, 5.5], [4.808, 8.013, 5.5], [-1.603, 4.808, 5.5], [-3.206, 6.411, 6.761], [-3.206, 9.616, 6.761], [-3.206, 12.822, 6.761], [-0.0, 0.0, 6.761], [-0.0, 3.206, 6.761], [-0.0, 6.411, 6.761], [-0.0, 9.616, 6.761], [-0.0, 12.822, 6.761], [-0.0, 16.027, 6.761], [3.205, 3.206, 6.761], [3.205, 6.411, 6.761], [3.205, 9.616, 6.761], [-1.603, 8.014, 8.028], [-1.603, 11.219, 8.028], [-1.603, 14.424, 8.028], [1.603, 1.603, 8.028], [1.603, 4.808, 8.028], [1.603, 8.014, 8.028], [1.603, 11.219, 8.028], [1.603, 14.424, 8.028], [-4.808, 11.219, 8.028], [4.808, 4.808, 8.028], [4.808, 8.014, 8.028], [-1.603, 4.808, 8.028], [-3.205, 6.411, 9.328], [-3.205, 9.616, 9.328], [-3.205, 12.822, 9.328], [0.0, 0.0, 9.328], [-0.0, 3.206, 9.328], [-0.0, 6.411, 9.328], [-0.0, 9.616, 9.328], [0.0, 12.822, 9.328], [-0.0, 16.027, 9.328], [3.205, 3.206, 9.328], [3.205, 6.411, 9.328], [3.205, 9.616, 9.328], [-1.603, 8.014, 10.631], [-1.603, 11.219, 10.631], [-1.603, 14.424, 10.631], [1.603, 1.603, 10.631], [1.603, 4.808, 10.631], [1.603, 8.014, 10.631], [1.603, 11.219, 10.631], [1.603, 14.424, 10.631], [-4.808, 11.219, 10.631], [4.808, 4.808, 10.631], [4.808, 8.014, 10.631], [-1.603, 4.808, 10.631], [-3.206, 6.41, 11.92], [-3.206, 9.618, 11.923], [-3.203, 12.822, 11.925], [-0.002, -0.002, 11.923], [0.0, 3.203, 11.921], [0.006, 6.415, 11.924], [0.004, 9.618, 11.929], [0.0, 12.818, 11.923], [0.002, 16.027, 11.926], [3.209, 3.204, 11.923], [3.209, 6.412, 11.93], [3.207, 9.616, 11.931], [-1.597, 8.02, 13.224], [-1.605, 11.219, 13.234], [-1.6, 14.42, 13.235], [1.603, 1.599, 13.223], [1.614, 4.812, 13.226], [1.612, 8.02, 13.249], [1.602, 11.212, 13.241], [1.601, 14.421, 13.226], [-4.81, 11.218, 13.235], [4.812, 4.803, 13.236], [4.804, 8.011, 13.241], [-1.601, 4.807, 13.226], [3.21, 12.819, 14.497], [-3.212, 9.621, 14.511], [-3.218, 12.826, 14.506], [6.41, 6.406, 14.497], [-0.002, 3.209, 14.497], [0.006, 6.415, 14.513], [-0.007, 9.623, 14.518], [-0.005, 12.819, 14.498], [0.005, 16.015, 14.507], [3.212, 3.199, 14.512], [3.213, 6.404, 14.521], [3.212, 9.623, 14.53], [-1.623, 8.01, 15.735], [-1.626, 11.247, 15.768], [-1.633, 14.397, 15.778], [1.59, 1.644, 15.742], [1.605, 4.783, 15.74], [1.597, 8.008, 15.784], [1.603, 11.258, 15.78], [1.653, 14.405, 15.749], [-4.833, 11.188, 15.778], [4.841, 4.783, 15.772], [4.852, 8.015, 15.779], [-1.576, 4.832, 15.749], [-3.129, 20.739, 17.561], [1.994, 22.126, 17.676], [-5.984, 29.8, 17.755], [-6.595, 24.564, 17.505], [-1.708, 25.808, 17.585], [-4.937, 22.525, 17.567], [0.135, 23.969, 17.574], [-1.108, 19.069, 17.504], [-2.285, 32.524, 17.768], [-3.559, 27.689, 17.704], [0.815, 26.487, 17.822], [-0.372, 21.488, 17.703], [-1.9, 16.062, 17.509], [-3.18, 30.2, 17.513], [-4.188, 25.322, 17.678], [-2.452, 23.236, 17.826], [-3.569, 18.186, 17.744], [1.495, 19.415, 17.687], [-6.253, 27.17, 17.682], [-1.081, 28.511, 17.731], [-0.914, 22.824, 19.874], [-2.144, 17.671, 19.82], [-3.511, 31.791, 19.872], [-4.769, 26.681, 19.828], [-6.085, 21.562, 19.887], [-2.856, 24.773, 19.87], [-4.117, 19.595, 19.888], [1.002, 20.909, 19.826], [-6.71, 28.577, 19.868], [-1.593, 29.947, 19.81], [-3.52, 22.157, 19.878], [1.651, 23.476, 19.833], [0.36, 18.383, 19.865], [-7.29, 26.041, 19.868], [-2.196, 27.336, 19.839], [-0.298, 25.377, 19.846], [-1.579, 20.266, 19.803], [-2.847, 15.11, 19.795], [-4.158, 29.247, 19.797], [-5.406, 24.098, 19.8], [-3.946, 23.654, 21.968], [1.183, 24.936, 21.968], [-0.099, 19.808, 21.968], [-7.792, 27.501, 21.968], [-2.664, 28.783, 21.968], [-2.023, 21.731, 21.968], [-3.305, 16.602, 21.968], [-4.587, 30.706, 21.968], [-5.869, 25.578, 21.968], [-0.74, 26.86, 21.968], [-1.381, 24.296, 21.968], [-2.664, 19.167, 21.968], [2.465, 20.449, 21.968], [-5.228, 28.142, 21.968], [-6.51, 23.013, 21.968], [-4.587, 21.09, 21.968], [0.542, 22.372, 21.968], [-0.74, 17.244, 21.968], [-2.022, 31.347, 21.968], [-3.305, 26.219, 21.968], [-3.091, 20.663, 24.114], [2.038, 21.945, 24.114], [-5.655, 29.638, 24.114], [-6.938, 24.509, 24.114], [-1.809, 25.791, 24.114], [-5.014, 22.586, 24.114], [0.114, 23.868, 24.114], [-1.168, 18.739, 24.114], [-2.45, 32.843, 24.114], [-3.732, 27.715, 24.114], [0.755, 26.432, 24.114], [-0.527, 21.304, 24.114], [-1.809, 16.175, 24.114], [-3.091, 30.279, 24.114], [-4.373, 25.15, 24.114], [-2.45, 23.227, 24.114], [-3.732, 18.098, 24.114], [1.396, 19.38, 24.114], [-6.296, 27.074, 24.114], [-1.168, 28.356, 24.114]]}, "structure_relaxed_by_DFT": {"cell_angstrom": [[6.411, 6.411, 0.0], [-6.411, 12.822, 0.0], [0.0, 0.0, 29.614]], "elements": ["Si", "Si", "Si", "Si", "Si", "Si", "Si", "Si", "Si", "Si", "Si", "Si", "W", "W", "W", "W", "W", "W", "W", "W", "W", "W", "W", "W", "Si", "Si", "Si", "Si", "Si", "Si", "Si", "Si", "Si", "Si", "Si", "Si", "Si", "Si", "Si", "Si", "Si", "Si", "Si", "Si", "Si", "Si", "Si", "Si", "W", "W", "W", "W", "W", "W", "W", "W", "W", "W", "W", "W", "Si", "Si", "Si", "Si", "Si", "Si", "Si", "Si", "Si", "Si", "Si", "Si", "Si", "Si", "Si", "Si", "Si", "Si", "Si", "Si", "Si", "Si", "Si", "Si", "W", "W", "W", "W", "W", "W", "W", "W", "W", "W", "W", "W", "Si", "Si", "Si", "Si", "Si", "Si", "Si", "Si", "Si", "Si", "Si", "Si", "Cu", "Cu", "Cu", "Cu", "Cu", "Cu", "Cu", "Cu", "Cu", "Cu", "Cu", "Cu", "Cu", "Cu", "Cu", "Au", "Au", "Au", "Au", "Au", "Cu", "Cu", "Cu", "Cu", "Cu", "Cu", "Cu", "Cu", "Cu", "Cu", "Cu", "Cu", "Cu", "Cu", "Cu", "Au", "Au", "Au", "Au", "Au", "Cu", "Cu", "Cu", "Cu", "Cu", "Cu", "Cu", "Cu", "Cu", "Cu", "Cu", "Cu", "Cu", "Cu", "Cu", "Au", "Au", "Au", "Au", "Au", "Cu", "Cu", "Cu", "Cu", "Cu", "Cu", "Cu", "Cu", "Cu", "Cu", "Cu", "Cu", "Cu", "Cu", "Cu", "Au", "Au", "Au", "Au", "Au"], "positions_angstrom": [[-1.603, 8.013, 5.5], [-1.603, 11.219, 5.5], [-1.603, 14.424, 5.5], [1.602, 1.603, 5.5], [1.602, 4.808, 5.5], [1.602, 8.013, 5.5], [1.602, 11.219, 5.5], [1.602, 14.424, 5.5], [-4.808, 11.219, 5.5], [4.808, 4.808, 5.5], [4.808, 8.013, 5.5], [-1.603, 4.808, 5.5], [-3.206, 6.411, 6.761], [-3.206, 9.616, 6.761], [-3.206, 12.822, 6.761], [-0.0, 0.0, 6.761], [-0.0, 3.206, 6.761], [-0.0, 6.411, 6.761], [-0.0, 9.616, 6.761], [-0.0, 12.822, 6.761], [-0.0, 16.027, 6.761], [3.205, 3.206, 6.761], [3.205, 6.411, 6.761], [3.205, 9.616, 6.761], [-1.603, 8.014, 8.028], [-1.603, 11.219, 8.028], [-1.603, 14.424, 8.028], [1.603, 1.603, 8.028], [1.603, 4.808, 8.028], [1.603, 8.014, 8.028], [1.603, 11.219, 8.028], [1.603, 14.424, 8.028], [-4.808, 11.219, 8.028], [4.808, 4.808, 8.028], [4.808, 8.014, 8.028], [-1.603, 4.808, 8.028], [-3.205, 6.411, 9.328], [-3.205, 9.616, 9.328], [-3.205, 12.822, 9.328], [0.0, 0.0, 9.328], [0.0, 3.206, 9.328], [0.0, 6.411, 9.328], [0.0, 9.616, 9.328], [0.0, 12.822, 9.328], [0.0, 16.027, 9.328], [3.205, 3.206, 9.328], [3.205, 6.411, 9.328], [3.205, 9.616, 9.328], [-1.603, 8.014, 10.631], [-1.603, 11.219, 10.631], [-1.603, 14.424, 10.631], [1.603, 1.603, 10.631], [1.603, 4.808, 10.631], [1.603, 8.014, 10.631], [1.603, 11.219, 10.631], [1.603, 14.424, 10.631], [-4.808, 11.219, 10.631], [4.808, 4.808, 10.631], [4.808, 8.014, 10.631], [-1.603, 4.808, 10.631], [-3.207, 6.411, 11.92], [-3.205, 9.618, 11.924], [-3.209, 12.818, 11.928], [-0.004, -0.001, 11.928], [-0.001, 3.204, 11.921], [0.002, 6.414, 11.927], [-0.001, 9.619, 11.932], [-0.001, 12.818, 11.927], [-0.005, 16.026, 11.928], [3.207, 3.207, 11.924], [3.208, 6.411, 11.932], [3.203, 9.615, 11.931], [-1.595, 8.021, 13.222], [-1.605, 11.228, 13.244], [-1.61, 14.411, 13.229], [1.598, 1.601, 13.219], [1.61, 4.818, 13.221], [1.61, 8.022, 13.243], [1.595, 11.213, 13.238], [1.6, 14.422, 13.219], [-4.823, 11.212, 13.232], [4.817, 4.808, 13.246], [4.801, 8.007, 13.238], [-1.607, 4.804, 13.215], [3.211, 12.814, 14.502], [-3.209, 9.621, 14.522], [-3.23, 12.819, 14.527], [6.413, 6.409, 14.525], [-0.009, 3.214, 14.503], [0.005, 6.416, 14.528], [-0.012, 9.622, 14.538], [-0.003, 12.825, 14.524], [-0.004, 16.003, 14.528], [3.209, 3.203, 14.519], [3.21, 6.401, 14.54], [3.212, 9.625, 14.543], [-1.64, 8.002, 15.732], [-1.633, 11.264, 15.788], [-1.675, 14.389, 15.754], [1.587, 1.686, 15.731], [1.595, 4.769, 15.732], [1.593, 8.01, 15.766], [1.612, 11.254, 15.769], [1.686, 14.407, 15.731], [-4.842, 11.15, 15.762], [4.849, 4.778, 15.794], [4.843, 8.029, 15.764], [-1.57, 4.845, 15.731], [-3.153, 20.737, 17.538], [2.049, 22.166, 17.625], [-6.058, 29.797, 17.679], [-6.537, 24.617, 17.456], [-1.701, 25.797, 17.56], [-4.943, 22.504, 17.545], [0.128, 23.974, 17.546], [-1.063, 19.138, 17.45], [-2.298, 32.479, 17.695], [-3.507, 27.743, 17.622], [0.757, 26.433, 17.723], [-0.297, 21.53, 17.607], [-1.929, 16.02, 17.479], [-3.209, 30.186, 17.491], [-4.148, 25.395, 17.592], [-2.487, 23.201, 17.734], [-3.499, 18.222, 17.653], [1.505, 19.393, 17.604], [-6.27, 27.189, 17.596], [-1.044, 28.584, 17.646], [-0.92, 22.822, 19.776], [-2.143, 17.657, 19.738], [-3.524, 31.768, 19.793], [-4.77, 26.672, 19.729], [-6.085, 21.545, 19.79], [-2.853, 24.757, 19.778], [-4.128, 19.591, 19.789], [0.997, 20.9, 19.732], [-6.727, 28.558, 19.792], [-1.603, 29.943, 19.736], [-3.515, 22.157, 19.812], [1.659, 23.486, 19.733], [0.355, 18.38, 19.782], [-7.287, 26.03, 19.78], [-2.189, 27.333, 19.732], [-0.3, 25.371, 19.784], [-1.582, 20.275, 19.715], [-2.861, 15.082, 19.727], [-4.184, 29.228, 19.72], [-5.395, 24.09, 19.713], [-3.943, 23.654, 21.863], [1.185, 24.936, 21.863], [-0.097, 19.807, 21.863], [-7.79, 27.5, 21.863], [-2.661, 28.782, 21.863], [-2.02, 21.73, 21.863], [-3.302, 16.602, 21.863], [-4.584, 30.706, 21.863], [-5.867, 25.577, 21.863], [-0.738, 26.859, 21.863], [-1.379, 24.295, 21.863], [-2.661, 19.166, 21.863], [2.468, 20.448, 21.863], [-5.225, 28.141, 21.863], [-6.508, 23.013, 21.863], [-4.584, 21.089, 21.863], [0.544, 22.372, 21.863], [-0.738, 17.243, 21.863], [-2.02, 31.347, 21.863], [-3.302, 26.218, 21.863], [-3.089, 20.662, 24.008], [2.04, 21.944, 24.008], [-5.653, 29.637, 24.008], [-6.935, 24.508, 24.008], [-1.806, 25.791, 24.008], [-5.012, 22.585, 24.008], [0.117, 23.868, 24.008], [-1.165, 18.739, 24.008], [-2.447, 32.843, 24.008], [-3.73, 27.714, 24.008], [0.758, 26.432, 24.008], [-0.524, 21.303, 24.008], [-1.806, 16.174, 24.008], [-3.089, 30.278, 24.008], [-4.371, 25.15, 24.008], [-2.448, 23.226, 24.008], [-3.73, 18.098, 24.008], [1.399, 19.38, 24.008], [-6.294, 27.073, 24.008], [-1.165, 28.355, 24.008]]}, "run_times": ["search of a film's placings with PET-MAD (188 atoms): 195 s on 16 vCPUs (AMD EPYC).", "r²SCAN+rVV10 relaxation of a slab, 5 runs (80 to 188 atoms): 65 to 1,019 s each on 16 vCPUs (Intel Xeon)."]}